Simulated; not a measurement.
{"formula": "SrH2", "space_group": "Pnma", "property": "surface energy and band edges", "of": {"face": "(0 0 1)", "termination": "H, with Sr at 0.48 Å beneath it as cut"}, "method": {"name": "r²SCAN on a slab, with HSE06 for the band edges that are marked so", "program": "dft", "known_error": "In our tests on ten faces, ionisation energies were on average 0.4 eV off in HSE06 and 0.8 in r²SCAN, and up to 1.1 and 1.7 too low (MgO), and seven faces' affinities 0.3 and 0.4 eV off on average, and up to 0.9 and 1.2; the surface energy is untested."}, "notes": ["The cut breaks 24.6 Sr–H (2.42 to 2.81 Å) bonds per nm², for the two new faces together.", "The slab is bare and stoichiometric. A learned potential (PET-OMat) chose its cut and starting positions, from which r²SCAN relaxed it, with its middle held. A reconstruction may have been missed.", "The remaining notes are on the crystal's structure and ground state.", "The gap in r²SCAN is typically 20 to 30% too narrow, by our tests."], "values": {"surface_energy_J_per_m2": 0.61, "ionisation_energy_eV": 4.56, "electron_affinity_eV": 0.91, "ionisation_energy_hse06_eV": 4.94, "electron_affinity_hse06_eV": 0.78, "gap_at_face_eV": 3.65, "tensile_surface_stress_averaged_over_directions_N_per_m": -0.4, "outer_atoms_move_out_from_slab_middle_A": {"H": -0.22}}, "structure": {"cell": {"a": 6.347, "b": 3.842, "c": 7.301}, "sites": [["Sr", "4c", 0.2393, 0.25, 0.1119], ["H", "4c", 0.3551, 0.25, 0.4281], ["H", "4c", 0.473, 0.25, 0.8224]], "relaxed_in": "r²SCAN", "starting_structure": "a measured one, of the deuterated compound, from the Crystallography Open Database", "slab": {"atoms": 36, "thickness_A": 21.9, "surface_cell": {"a": 3.84, "b": 6.35, "gamma": 90.0}}}, "ground_state": {"method": "r²SCAN", "program": "dft", "energy_above_hull_meV_per_atom": 0, "magnetic_order": "none"}, "run_times": {"this_property": ["The learned potential PET-OMat, first guess at the structure, which DFT may not use (12 atoms): 8 s on 4 vCPUs (Intel Xeon).", "The learned potential PET-OMat, screening and relaxations of candidate slabs, 3 runs (at most 128 atoms): from 40 s (1 face) to 3.4 min (13 faces) on 16 vCPUs, summing to 4.9 min.", "r²SCAN relaxation in a fixed cell, 6 runs (cell with vacuum): from 7 s (24 atoms, 15 k-points, 3 steps) to 28 s (60 atoms, 10 k-points, 5 steps) on 16 vCPUs (AMD EPYC), summing to 83 s.", "r²SCAN single point, 9 runs: from 7 s (12 atoms, 72 k-points) to 39 s (36 atoms, 24 k-points, cell with vacuum) on 4 vCPUs (AMD EPYC), summing to 2.5 min.", "r²SCAN single point, 3 runs (18 k-points, cell with vacuum): from 8 s (36 atoms) to 13 s (60 atoms) on 16 vCPUs (AMD EPYC), summing to 31 s.", "r²SCAN single point with band energies, 3 runs (cell with vacuum): from 17 s (36 atoms, 18 k-points, bands at 26 k-points) to 33 s (60 atoms, 18 k-points, bands at 21 k-points) on 16 vCPUs (AMD EPYC), summing to 75 s.", "r²SCAN single point with band energies, 2 runs (12 atoms, bands at 1 k-point): 6 s (45 k-points) and 6 s (54 k-points) on 4 vCPUs (AMD EPYC).", "HSE06 single point with band energies (12 atoms, 45 k-points, bands at 4 k-points): 8 s on 16 vCPUs (AMD EPYC).", "HSE06 single point, 3 runs (8 k-points, cell with vacuum): from 14 s (24 atoms) to 35 s (36 atoms) on 16 vCPUs (AMD EPYC), summing to 66 s.", "Together these used 2.7 vCPU-hours.", "These runs were for 3 cuts of its faces together."]}}